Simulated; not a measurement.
{"formula": "FeO(SO4)", "space_group": "C2/c", "property": "refractive index and optical absorption", "method": {"name": "r²SCAN+U by independent particles, moved to HSE06's gap, without excitons, local fields, phonons or spin–orbit coupling", "program": "dft", "known_error": "We have no test on magnets, and in our tests on 54 other crystals with direct gaps over 1.2 eV, it missed the refractive index measured below the gap by 3% on average."}, "notes": ["The onsets share the error of HSE06's gap. In our tests on 44 magnetic insulators of 3d metals, HSE06 missed the measured gap, mostly an edge of absorption, by 0.7 eV on average, and was usually too wide.", "The remaining notes are on the crystal's structure and ground state.", "In our tests on oxides, the gap in r²SCAN with a U missed measured ones by 0.5 eV on average, and was about as often too wide as too narrow.", "r²SCAN+U can choose the wrong magnetic order, or give one to a crystal that really has none."], "caution": "Some of these results are doubtful; see the notes after them.", "structure": {"cell": {"a": 6.723, "b": 7.961, "c": 6.71, "beta": 114.6}, "sites": [["Fe", "4a", 0, 0, 0], ["S", "4e", 0, 0.3306, 0.25], ["O", "4e", 0, 0.9217, 0.25], ["O", "8f", 0.0944, 0.2227, 0.1291], ["O", "8f", 0.1746, 0.4355, 0.4054]], "relaxed_in": "r²SCAN+U (U = 2.5 eV on Fe)", "starting_structure": "a calculated one from the Alexandria database"}, "values": {"refractive_index_at_long_wavelengths": 2.31, "electronic_permittivity": 5.49, "refractive_index_at_589_nm": 2.83, "refractive_index_at_589_nm_by_polarisation": {"nearly perpendicular to the bc plane": 2.18, "along b": 2.48, "at 4° from c": 3.83}, "birefringence_at_long_wavelengths": 0.918, "birefringence_at_589_nm": 1.645, "abbe_number": null, "onset_of_direct_absorption_at_1_per_μm_eV": 1.9, "onset_above_band_gap_eV": 0.08, "onset_of_direct_absorption_at_10_per_μm_eV": 2.17, "direct_absorption_at_589_nm_per_μm": 7.4, "efficiency_of_an_ideal_solar_cell_0.5_μm_thick_by_direct_absorption_percent": 23.6}, "ground_state": {"method": "r²SCAN+U", "program": "dft", "energy_above_hull_meV_per_atom": 159, "magnetic_order": "antiferromagnetic"}, "notes_on_the_results": {"notes": ["Every transition is moved up by 1.07 eV, which makes the least direct gap 1.90 eV, as in HSE06. The band gap in HSE06 is 1.82 eV, and without phonons nothing is absorbed between the two.", "The transition across r²SCAN+U's least direct gap is weak: its Kane energy 2|p|²/m is 0.02 eV, as a mean over polarisations. No transition at that point up to 3.0 eV higher has a mean Kane energy of 1 eV.", "The polarisations' onsets lie close together: their spread, from where one reaches 1 per μm to where all do, is 0.04 eV.", "Up to 9 eV, the mean ε₂, smoothed by 0.1 eV, has peaks of 6.5 at 2.7 eV and 5.2 at 3.9 eV.", "Light of 589 nm lies above the direct gap, so the index there is the real part of a complex one, which we haven't tested and which can change fast with the wavelength. The mean index rises by 0.0461 from 656 to 486 nm, for an Abbe number of 39.9, which doesn't count, since the crystal absorbs at or near those wavelengths.", "The mean indices, the absorption, its onsets and the efficiency are from n and k averaged over the three principal polarisations, whose permittivities are the eigenvalues of the complex tensor. The electronic permittivity is the mean of those eigenvalues in the static limit, and so needn't be the mean index squared. At 589 nm the three polarisations have indices of 2.18, 2.48 and 3.83, and coefficients 4πk/λ of 4.2, 4.5 and 14 per μm. Where the polarisations differ much, a real film or powder can be far from their mean, depending on its grains' size and orientation.", "Sunlight (AM1.5G) offers 19.0 mA/cm² above the band gap of 1.82 eV, of which a film 500 nm thick on a mirror, with no reflection at its front, absorbs 16.8 by direct transitions. With only the radiative loss of a perfect absorber with that gap, a film's efficiency would be 23.6%. That is as uncertain as the absorption near the edge.", "The shift exceeds the gap that it corrects, so the strength of the absorption near the edge is uncertain. Where that absorption is strong, the index is uncertain too, even at long wavelengths. In a magnet one shift for all transitions is crude, and those within an ion's own shell, which colour many such crystals, are missing. Its magnetic order, with its orbitals, has less symmetry than the given structure, and so adds to any difference between polarisations. Domains, or warmth, would average that part out.", "The remaining notes are on the crystal's structure and ground state.", "In its magnetic order, a distortion shifts atoms by up to 0.02 Å, which is averaged out in the structure that is given."]}, "run_times": {"this_property": ["HSE06 single point with band energies (28 atoms, 3×3×3 k-mesh, bands at 6 k-points, spin-polarised): 66 s on 16 vCPUs (AMD EPYC).", "r²SCAN+U single point with independent-particle optics (28 atoms, 135 k-points, 199 bands, k·p interpolation between the k-points, spin-polarised): 95 s on 16 vCPUs (AMD EPYC).", "r²SCAN+U single point with independent-particle optics (28 atoms, 135 k-points, 1 k-point for the optics, 55 empty bands, spin-polarised): 3.2 min on 16 vCPUs (Intel Xeon).", "Together these used 94 vCPU-minutes."]}}